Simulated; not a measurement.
{"formula": "ZrAgIn", "space_group": "P-6m2", "property": "plasma frequency and Fermi velocity", "method": {"name": "r²SCAN", "program": "The DFT code and BoltzTraP2 26.3.1", "known_error": "In our tests on 28 metals, its plasma frequencies missed the measured ones by 13% in the median and were mostly too high, most of all in the magnets Fe and FeSn, at 1.7 and 2.6 times the measured."}, "notes": ["BoltzTraP2 interpolated the bands from 640 irreducible k-points. The sums over the Fermi surface are at 300 K, without spin–orbit coupling. The plasma frequency is Drude's, unscreened. All electrons are taken to have one mean free path λ, which isn't calculated. Correlations that make electrons heavier are left out."], "structure": {"cell": {"a": 4.734, "c": 9.566}, "sites": [["Zr", "1a", 0, 0, 0], ["Zr", "2g", 0, 0, 0.3322], ["Ag", "1d", "1/3", "2/3", 0.5], ["Ag", "2i", "2/3", "1/3", 0.1927], ["In", "1f", "2/3", "1/3", 0.5], ["In", "2h", "1/3", "2/3", 0.1584]], "relaxed_in": "r²SCAN", "starting_structure": "a calculated one, made by putting other elements into a structure from the Materials Project or the Crystallography Open Database and relaxing it with the learned potential PET-OMat"}, "values": {"plasma_frequency_eV": 2.41, "rms_fermi_velocity_1e5_m_per_s": 4.13, "resistivity_times_mean_free_path_1e-16_ohm_m2": 36.1, "lowest_plasma_frequency_eV": 1.94, "highest_plasma_frequency_eV": 3.15, "resistivity_times_mean_free_path_along_best_axis_1e-16_ohm_m2": 21.6, "resistivity_times_mean_free_path_along_worst_axis_1e-16_ohm_m2": 54.2}, "ground_state": {"method": "r²SCAN", "program": "dft", "energy_above_hull_meV_per_atom": 42, "magnetic_order": "none"}, "notes_on_the_results": {"notes": ["The plasma frequency is 1.94 eV in the ab plane and 3.15 along c, with a root mean square of 2.41. On their own k-mesh, these sums have 0.27 states per eV and atom at the Fermi level.", "The resistivity times λ is 54.2 × 10⁻¹⁶ Ω m² in the ab plane and 21.6 along c, with a harmonic mean of 36.1."]}, "run_times": {"this_property": ["r²SCAN single point with band energies, 2 runs (9 atoms, 324 k-points): 19 s (bands at 42 k-points) and 24 s (bands at 96 k-points) on 4 vCPUs (AMD EPYC).", "r²SCAN single point with band energies, 5 runs (9 atoms, 324 k-points): from 17 s (bands at 252 k-points) to 30 s (bands at 640 k-points) on 16 vCPUs (AMD EPYC), summing to 1.9 min.", "BoltzTraP2, band interpolation and Boltzmann transport, 4 runs (9 atoms, 7 bands): from 3 s (252 irreducible k-points) to 7 s (640 irreducible k-points) on 4 vCPUs, summing to 18 s.", "Together these used 34 vCPU-minutes."]}}